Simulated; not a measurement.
{"formula": "NaLiRuF6", "space_group": "C2/c", "property": "Bader charges", "method": {"name": "r²SCAN, with Bader's analysis of the density", "program": "our DFT code", "known_error": "In our tests on over 100 crystals, our DFT code's and VASP's mean charges of an element differed by 0.01 e in the median, and by about 0.3 e at most, in perchlorates, where our DFT code's match a calculation with all the electrons."}, "notes": ["A Bader charge is not an oxidation state: in a salt it's usually smaller, and in an alloy it also counts how the atoms share the space.", "Our own script averages the atoms' charges, and gives any maximum of the density on a bond between two like atoms of a non-metal or metalloid to those atoms.", "The remaining notes are on the crystal's structure and ground state.", "r²SCAN can choose the wrong magnetic order, or give one to a crystal that really has none."], "caution": "The crystal's structure or ground state is in some doubt; see the notes after the results.", "values": {"mean_charges_e": {"Na": 0.92, "Li": 0.92, "Ru": 2.21, "F": -0.67}, "mean_basin_volumes_Å3": {"Na": 8.3, "Li": 2.9, "Ru": 10.6, "F": 15.2}}, "structure": {"cell": {"a": 5.125, "b": 9.053, "c": 9.724, "beta": 90.29}, "sites": [["Na", "4a", 0, 0, 0], ["Li", "4e", 0, 0.3446, 0.25], ["Ru", "4e", 0, 0.6703, 0.25], ["F", "8f", 0.1456, 0.4892, 0.641], ["F", "8f", 0.172, 0.1771, 0.6425], ["F", "8f", 0.192, 0.1775, 0.1415]], "relaxed_in": "r²SCAN", "starting_structure": "a calculated one from the Alexandria database"}, "ground_state": {"method": "r²SCAN", "program": "our DFT code", "energy_above_hull_meV_per_atom": 10, "magnetic_order": "ferromagnetic", "kind_of_order_is_decided_in_this_method": false}, "notes_on_the_results": {"notes": ["The remaining notes are on the crystal's structure and ground state.", "The crystal's relaxation began in space group P-31c with 18 atoms in the primitive cell, and didn't keep that symmetry.", "The magnetic order is undecided, since the lowest states are too close to rank with confidence.", "Without a U, the gap in r²SCAN of a compound with moments on an open d shell can be several times too narrow.", "The ground state leaves out spin–orbit coupling, which is strong on Ru, and can change or remove the moments, and with them the order and any gap."]}, "run_times": {"this_property": ["Our DFT code, r²SCAN single point with Bader charges (18 atoms, 160 k-points, spin-polarised): 28 s on 16 vCPUs (Intel Xeon)."]}}